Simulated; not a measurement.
{"formula": "Li4Mn3O7", "space_group": "P-1", "property": "Bader charges", "method": {"name": "r²SCAN+U (U = 1.7 eV on Mn), with Bader's analysis of the density", "program": "our DFT code", "known_error": "In our tests on over 100 crystals, our DFT code's and VASP's mean charges of an element differed by 0.01 e in the median, and by about 0.3 e at most, in perchlorates, where our DFT code's match a calculation with all the electrons."}, "notes": ["Sites are numbered by element in the order of the structure's list, and are given only where an element's atoms differ by 0.05 e or more.", "A Bader charge is not an oxidation state: in a salt it's usually smaller, and in an alloy it also counts how the atoms share the space.", "Our own script averages the atoms' charges, and gives any maximum of the density on a bond between two like atoms of a non-metal or metalloid to those atoms.", "The remaining notes are on the crystal's structure and ground state.", "In our tests on oxides, the gap in r²SCAN with a U missed measured ones by 0.5 eV on average, and was about as often too wide as too narrow.", "r²SCAN+U can choose the wrong magnetic order, or give one to a crystal that really has none."], "caution": "The crystal's structure or ground state is in some doubt; see the notes after the results.", "structure": {"cell": {"a": 5.01, "b": 5.276, "c": 9.926, "alpha": 102.6, "beta": 101.4, "gamma": 95.51}, "sites": [["Li", "1a", 0, 0, 0], ["Li", "1b", 0, 0, 0.5], ["Li", "2i", 0.1368, 0.5715, 0.1436], ["Li", "2i", 0.2976, 0.1671, 0.2866], ["Li", "2i", 0.4039, 0.7058, 0.4334], ["Mn", "2i", 0.1432, 0.5697, 0.642], ["Mn", "2i", 0.285, 0.1409, 0.782], ["Mn", "2i", 0.4269, 0.7136, 0.9285], ["O", "2i", 0.027, 0.7459, 0.3218], ["O", "2i", 0.0827, 0.7671, 0.8168], ["O", "2i", 0.1968, 0.3795, 0.4663], ["O", "2i", 0.2312, 0.3388, 0.9625], ["O", "2i", 0.3302, 0.8937, 0.6186], ["O", "2i", 0.3691, 0.911, 0.1049], ["O", "2i", 0.4848, 0.5151, 0.7496]], "relaxed_in": "r²SCAN+U (U = 1.7 eV on Mn)", "starting_structure": "a calculated one from the Alexandria database"}, "values": {"mean_charges_e": {"Li": 0.9, "Mn": 1.84, "O": -1.31}, "charges_of_unlike_sites_e": {"Mn1": 1.97, "Mn2": 1.78, "Mn3": 1.77, "O1": -1.3, "O2": -1.31, "O3": -1.25, "O4": -1.34, "O5": -1.31, "O6": -1.34, "O7": -1.3}, "mean_basin_volumes_Å3": {"Li": 2.9, "Mn": 7.4, "O": 12.9}}, "ground_state": {"method": "r²SCAN+U", "program": "our DFT code", "energy_above_hull_meV_per_atom": 30, "magnetic_order": "ferrimagnetic", "kind_of_order_is_decided_in_this_method": false}, "notes_on_the_results": {"notes": ["The remaining notes are on the crystal's structure and ground state.", "The magnetic order is undecided, since the lowest states are too close to rank with confidence.", "The gap depends on the order: in r²SCAN+U and on the same k-points, another state, with opposed spins and no net moment, has a gap that is 0.19 eV wider."]}, "run_times": {"this_property": ["Our DFT code, r²SCAN+U single point with Bader charges (28 atoms, 168 k-points, spin-polarised): 2.8 min on 16 vCPUs (Intel Xeon)."]}}